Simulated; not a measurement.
{"formula": "BaSr3Ca4", "space_group": "Immm", "property": "magnetic ground state among collinear orders", "method": {"name": "r²SCAN", "program": "dft", "known_error": "On metals with no moment on V to Ni or in an f shell in our tests, it told rightly whether a magnet has a net moment or is an antiferromagnet in 4 of 7, gave moments to 7 of 18 that have no magnetic order, and made weak magnets' moments several times too large. Its competing phases and elements may have used any of our builds. Put on one zero, their energies agreed within 0.13 meV per atom in nine of ten, but about one magnetic run in fifty ended in another state."}, "notes": ["The moments are spins alone, and a site's is that within a sphere whose radius is about 0.4 of its atom's shortest bond."], "caution": "Some of these results are doubtful; see the notes after them.", "values": {"magnetic_order": "antiferromagnetic", "kind_of_order_is_decided_in_this_method": true, "net_moment_μB_per_formula_unit": 0.0}, "structure": {"cell": {"a": 3.95, "b": 13.428, "c": 15.306}, "sites": [["Ba", "2a", 0, 0, 0], ["Sr", "2c", 0.5, 0.5, 0], ["Sr", "4j", 0.5, 0, 0.2456], ["Ca", "8l", 0, 0.2498, 0.1326]], "relaxed_in": "r²SCAN", "starting_structure": "a calculated one from the Alexandria database"}, "ground_state": {"method": "r²SCAN", "program": "dft", "energy_above_hull_meV_per_atom": 82}, "notes_on_the_results": {"notes": ["By their coarse meshes of k-points, the list's energies can be several meV off.", "Another structure of this formula, one from Alexandria in space group Pmn2_1, lies 79 meV per atom below the crystal.", "Spins are parallel out to 3.95 Å, and opposed in all of the Ca–Ca pairs at 4.06 Å and in none at 4.10 Å. The spins form (001) layers 3.6 to 4.1 Å apart, two up and two down. Only some starts reach its moments, and DFT often gives such a metal moments that the real one lacks, so this one's may not be real.", "This is the lowest state found from seven collinear starts. The list's distances and energies, per Ca, are from rougher runs with fewer k-points, on the structure relaxed from parallel spins. With the two compared states relaxed and with the full k-points, this state lies 16.2 meV per Ca below parallel spins. Most of the moment lies outside the spheres of the atoms that count as magnetic, so these energies aren't couplings between those atoms' spins."]}}